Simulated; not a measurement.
{"formula": "NaPuO(AsO4)", "space_group": "C2/c", "property": "Bader charges", "method": {"name": "r²SCAN+U (U = 1 eV on Pu), with Bader's analysis of the density", "program": "our DFT code", "known_error": "In our tests on over 100 crystals, our DFT code's and VASP's mean charges of an element differed by 0.01 e in the median, and by about 0.3 e at most, in perchlorates, where our DFT code's match a calculation with all the electrons."}, "notes": ["Sites are numbered by element in the order of the structure's list, and are given only where an element's atoms differ by 0.05 e or more.", "A Bader charge is not an oxidation state: in a salt it's usually smaller, and in an alloy it also counts how the atoms share the space.", "Our own script averages the atoms' charges, and gives any maximum of the density on a bond between two like atoms of a non-metal or metalloid to those atoms.", "The values leave out spin–orbit coupling.", "The remaining notes are on the crystal's structure and ground state.", "r²SCAN+U can choose the wrong magnetic order, or give one to a crystal that really has none."], "caution": "The crystal's structure or ground state is in some doubt; see the notes after the results.", "structure": {"cell": {"a": 7.354, "b": 9.342, "c": 7.812, "beta": 114.34}, "sites": [["Na", "4e", 0, 0.3308, 0.25], ["Pu", "4a", 0, 0, 0], ["As", "4e", 0, 0.6716, 0.25], ["O", "4e", 0, 0.0832, 0.25], ["O", "8f", 0.0985, 0.2238, 0.6327], ["O", "8f", 0.1714, 0.4391, 0.9037]], "relaxed_in": "r²SCAN+U (U = 1 eV on Pu)", "starting_structure": "a calculated one from the Alexandria database"}, "values": {"mean_charges_e": {"Na": 0.91, "Pu": 2.53, "As": 2.84, "O": -1.25}, "charges_of_unlike_sites_e": {"O1": -1.18, "O2": -1.27, "O3": -1.28}, "mean_basin_volumes_Å3": {"Na": 9.9, "Pu": 16.5, "As": 7.9, "O": 17.6}}, "ground_state": {"method": "r²SCAN+U", "program": "our DFT code", "energy_above_hull_meV_per_atom": 49, "magnetic_order": "ferromagnetic", "kind_of_order_is_decided_in_this_method": false}, "notes_on_the_results": {"notes": ["The remaining notes are on the crystal's structure and ground state.", "The ground state's moments on plutonium are the spins alone, without the orbital moments that spin–orbit coupling brings. The real moments on plutonium, and their order, may be quite different, or they may vanish.", "The magnetic order is undecided, since the lowest states are too close to rank with confidence."]}, "run_times": {"this_property": ["Our DFT code, r²SCAN+U single point with Bader charges (16 atoms, 192 k-points, spin-polarised): 95 s on 16 vCPUs (Intel Xeon)."]}}